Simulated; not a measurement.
{"formula": "YScAgZn", "space_group": "F-43m", "property": "plasma frequency and Fermi velocity", "method": {"name": "r²SCAN", "program": "The DFT code and BoltzTraP2 26.3.1", "known_error": "In our tests on 28 metals, its plasma frequencies missed the measured ones by 13% in the median and were mostly too high, most of all in the magnets Fe and FeSn, at 1.7 and 2.6 times the measured."}, "notes": ["BoltzTraP2 interpolated the bands from 220 irreducible k-points. The sums over the Fermi surface are at 300 K, without spin–orbit coupling. The plasma frequency is Drude's, unscreened. All electrons are taken to have one mean free path λ, which isn't calculated. Correlations that make electrons heavier are left out."], "structure": {"cell": {"a": 6.99}, "sites": [["Y", "4a", 0, 0, 0], ["Sc", "4b", 0.5, 0.5, 0.5], ["Ag", "4c", 0.25, 0.25, 0.25], ["Zn", "4d", 0.75, 0.75, 0.75]], "relaxed_in": "r²SCAN", "starting_structure": "a calculated one from the Alexandria database"}, "values": {"plasma_frequency_eV": 4.62, "rms_fermi_velocity_1e5_m_per_s": 4.86, "resistivity_times_mean_free_path_1e-16_ohm_m2": 11.8}, "ground_state": {"method": "r²SCAN", "program": "dft", "energy_above_hull_meV_per_atom": 46, "magnetic_order": "none"}, "notes_on_the_results": {"notes": ["On their own k-mesh, these sums have 0.74 states per eV and atom at the Fermi level."]}, "run_times": {"this_property": ["r²SCAN single point with band energies, 5 runs (4 atoms, 8×8×8 k-mesh): from 7 s (bands at 45 k-points) to 22 s (bands at 320 k-points) on 4 vCPUs (AMD EPYC), summing to 72 s.", "BoltzTraP2, band interpolation and Boltzmann transport, 3 runs (4 atoms, 4 bands): from 7 s (45 irreducible k-points) to 9 s (220 irreducible k-points) on 4 vCPUs (AMD EPYC), summing to 24 s.", "Together these used 6.4 vCPU-minutes."]}}